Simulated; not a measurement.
{"formula": "MnSiO3", "space_group": "C2/c", "property": "relaxed structure and ground state", "method": {"name": "PBE", "program": "dft", "in_general": "The crystal is relaxed with density functional theory in a plane-wave PAW code, using PBE, a GGA functional, with spin. DFT starts from a learned potential's guess (PET-MAD or PET-OMat) where that lies near the starting structure, and from the starting structure too where the guess goes far. A few collinear magnetic orders are tried wherever a moment survives, and the relaxation keeps the starting symmetry unless such an order lowers it. All this is at 0 K, for perfectly ordered crystals, without zero-point energy, spin–orbit coupling, a Hubbard U or long-range dispersion forces."}, "structure": {"cell": {"a": 10.154, "b": 9.601, "c": 5.378, "beta": 111.34}, "sites": [["Mn", "4e", 0, 0.121, 0.25], ["Mn", "4e", 0, 0.7647, 0.25], ["Si", "8f", 0.2008, 0.4175, 0.2308], ["O", "8f", 0.1234, 0.2679, 0.1326], ["O", "8f", 0.1253, 0.0877, 0.6501], ["O", "8f", 0.1494, 0.4792, 0.467]], "relaxed_in": "PBE", "starting_structure": "a measured one from the Crystallography Open Database", "before_relaxation": {"space_group": "P2_1/c", "cell": {"a": 9.627, "b": 9.179, "c": 5.298, "beta": 103.29}, "sites": [["Mn", "4e", 0.2465, 0.0181, 0.4757], ["Mn", "4e", 0.249, 0.6507, 0.4809], ["Si", "4e", 0.0498, 0.1646, 0.805], ["Si", "4e", 0.4569, 0.1615, 0.2431], ["O", "4e", 0.1017, 0.2106, 0.1166], ["O", "4e", 0.1226, 0.659, 0.768], ["O", "4e", 0.1294, 0.0185, 0.7544], ["O", "4e", 0.3709, 0.6587, 0.1921], ["O", "4e", 0.3794, 0.0058, 0.2156], ["O", "4e", 0.3976, 0.2367, 0.4846]]}}, "values": {"volume_Å3_per_atom": 12.21, "density_g_per_cm3": 3.56, "formation_energy_eV_per_atom": -2.192, "band_gap_eV": 1.95, "least_direct_gap_eV": 1.95, "magnetic_order": "antiferromagnetic", "net_spin_moment_μB_per_formula_unit": 0.0, "largest_atomic_spin_moment_μB": 4.03}, "measured": ["The calculation began from the structure of COD 1544671 (Tokonami et al., Mineralogical Journal 9, 424, 1979)."], "notes_on_the_results": {"notes": ["Relaxed MnSiO₃: space group C2/c, 20 atoms in the primitive cell, 12.21 Å³ per atom, 3.56 g/cm³", "The crystal began in space group P2_1/c with 40 atoms in the primitive cell, and ended within 0.03 Å of this higher symmetry.", "Neighbours: Mn1 has 6 O (2 at 2.09, 2 at 2.13 and 2 at 2.53 Å) [MnO₆ octahedron, uneven bonds, angles 75 to 102°]. Mn2 has 4 O (2 at 2.01 and 2 at 2.10 Å) [MnO₄, with angles of 93, 95, 99 and 162°]. Si has 4 O (1 at 1.63 and 3 at 1.65 Å) [SiO₄ tetrahedron, angles 107 to 115°]. O1 has 1 Si at 1.63 Å and 2 Mn at 2.01 and 2.13 Å. O2 has 1 Si at 1.65 Å and 3 Mn (1 at 2.09, 1 at 2.10 and 1 at 2.53 Å). O3 has 2 Si at 1.65 Å (142° apart). The shortest Mn–Mn distance is 2.90 Å, Si–Si 3.12 Å and Mn–Si 3.17 Å.", "DFT ends in this structure both from the starting structure and from a learned potential's guess.", "Formation energy: −2.192 eV per atom, from α-Mn (space group I-43m, taken as ferrimagnetic, unlike the real metal), Si (space group Fd-3m) and O₂ molecules.", "Magnetism: antiferromagnetic, with no net moment. Spins are opposed in all of the Mn1–Mn2 pairs at 2.90 Å and in all at 3.42 Å. The moments within atomic spheres, whose radii are about 0.4 of each atom's shortest bond and so grow with it, are Mn2 ±3.86, Mn1 ±4.03 μB.", "This is the lowest state found from 71 collinear starts. On one structure close to the final one, rougher runs with fewer k-points give the states these energies in meV per Mn, by the share of pairs that are opposed: this order (all of Mn1–Mn2 at 2.90 Å, all at 3.42 Å, all of Mn2–Mn2 at 4.81 Å and none at 5.75 Å), −110; all of Mn1–Mn2 at 2.90 Å, all at 3.42 Å, half of Mn2–Mn2 at 4.81 Å and all at 5.75 Å, −109; all of Mn1–Mn2 at 2.90 Å, all at 3.42 Å, none of Mn2–Mn2 at 4.81 Å and none at 5.75 Å, −109; parallel, 0. With each relaxed and with the full k-points, this state lies 70 meV per Mn below parallel spins. The list leaves out further states, from −107 up.", "Band gap (PBE): 1.95 eV, direct. That is in the zone of the magnetic cell, which is twice as large as the crystal's primitive cell and folds its bands."]}, "run_times": {"this_calculation": ["The learned potential PET-OMat, first guess at the structure, which DFT may not use (40 atoms): 13 s on 4 vCPUs (Intel Xeon).", "PBE single point, 13 runs (40 atoms, spin-polarised): from 13 s (16 k-points, light settings) to 24 s (20 k-points) on 4 vCPUs (AMD EPYC), summing to 4.2 min.", "PBE single point, 63 runs (spin-polarised): from 6 s (40 atoms, 16 k-points, light settings) to 1.9 min (80 atoms, 24 k-points, light settings) on 16 vCPUs, summing to 17 min.", "PBE relaxation, 10 runs (40 atoms, spin-polarised): from 13 s (20 k-points, 4 steps) to 40 s (20 k-points, 7 steps) on 16 vCPUs, summing to 4.2 min.", "PBE single point with band energies, 2 runs (40 atoms, 84 k-points, spin-polarised): 77 s (bands at 34 k-points) and 82 s (bands at 80 k-points) on 16 vCPUs (AMD EPYC).", "Together these used 6.7 vCPU-hours."]}}